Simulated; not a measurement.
{"formula": "SrAuGa3", "space_group": "I4mm", "property": "optical response and colour of a metal", "method": {"name": "r²SCAN", "program": "dft", "known_error": "In our tests on 21 metals, its reflectance near 633 nm missed the measured one by 4 percentage points in the median, but by 19 to 28 in copper, TiN and AuAl₂, and in an earlier test by 38 in VN."}, "notes": ["The spectrum is that of independent particles, without local fields or spin–orbit coupling. The free electrons' damping isn't calculated, but taken as 0.1 eV. The transitions between bands are smeared by 0.1 eV, and their lifetimes, which would smooth peaks and dips, are left out.", "A reflectance is a flat surface's at normal incidence, and the colour is that of its mirror reflection in daylight. They and ε are means over polarisations. The film is free-standing and has that mean ε, and the sunlight is AM1.5G. The sphere is far smaller than the wavelength, and a value for a range is a mean over photon energy. The dip is the lowest clear local minimum from 390 to 750 nm, and its place is only rough.", "r²SCAN puts the filled d bands of Au too high, so any transitions from them begin too low, in a true metal by some tenths of an eV.", "The lowest plasmon is taken as the first energy at which ε₁ rises through zero with an ε₂ under 2, or under 5 if that zero is sharp. The strongest peak of energy loss can lie far higher. Over 8 eV ε₁ often grazes zero, so the plasmon can be many eV wide, and another zero could have counted. Its energy hasn't been tested against measurement."], "values": {"unscreened_plasma_energy_of_free_electrons_eV": 5.93, "least_unscreened_plasma_energy_over_polarisations_eV": 5.37, "polarisation_of_plasmon_and_onset": "across c", "lowest_plasmon_eV": 12.68, "interband_onset_eV": null, "reflectance_percent": {"450 nm": 52, "550 nm": 57, "633 nm": 67, "650 nm": 68}, "permittivity_at_633_nm": {"ε1": -13, "ε2": 15}, "dip_in_reflectance": {"wavelength_nm": 410, "reflectance_percent": 50}, "interband_ε2": {"0.5 eV": 44, "0.75 eV": 19, "1 eV": 21, "1.25 eV": 31, "1.5 eV": 37, "2 eV": 14, "3 eV": 13, "5 eV": 5.2}, "plasmonic_quality_−ε1/ε2_at_633_nm": 0.87, "colour_CIELAB": {"L*": 81, "a*": 3, "b*": 7, "C*": 8}, "sunlight_absorbed_by_an_opaque_piece_percent": 35, "daylight_through_a_10_nm_film_percent": 33, "width_of_hyperbolic_range_eV": 0.0, "absorption_of_a_small_sphere_in_water_um2_per_um3": {"400 to 700 nm": 18, "700 to 1350 nm": 4.7}, "mean_interband_ε2_from_800_to_2500_nm": 27}, "structure": {"cell": {"a": 4.357, "c": 11.109}, "sites": [["Sr", "2a", 0, 0, 0], ["Au", "2a", 0, 0, 0.38], ["Ga", "2a", 0, 0, 0.6118], ["Ga", "4b", 0, 0.5, 0.2472]], "relaxed_in": "r²SCAN", "starting_structure": "a calculated one from the Open Quantum Materials Database"}, "ground_state": {"method": "r²SCAN", "program": "dft", "energy_above_hull_meV_per_atom": 6, "magnetic_order": "none"}, "notes_on_the_results": {"notes": ["The free electrons' plasma energy is 5.93 eV (6.2 across c and 5.4 along c). The plasmon is given for light polarised across c, where the crystal conducts best. That polarisation's ε₁ first rises through zero at 1.11 eV, but with an ε₂ of 24 that is too damped to count as a plasmon. The lowest zero that is sharp, or has little loss, is the plasmon at 12.68 eV.", "Up to 8 eV, the mean ε₂ of the transitions between bands has local peaks of 37 at 1.4 eV and 14 at 3.2 eV. For light polarised across c, the ε₂ of the transitions between bands is already over 1 at 0.3 eV, the lowest energy that is looked at, so no onset is given. A clear window, in which it stays under 1 just above the plasmon, is looked for only where the plasmon lies under 5 eV.", "At 633 nm, by axis, ε is −18 + 18i across c and −3.1 + 9.9i along c. Depending on the polarisation, it reflects 75% across c and 50% along c, a contrast of 25 points.", "The absorption of a small sphere of it in water has no strong, clear peak between 0.5 and 5 eV, but rises to 109 μm² per μm³ by 5 eV. The sphere's plasmon needs ε₁ near −3.5 and a small ε₂.", "From 2.11 eV to 3.20 eV, ε₁ is negative for one polarisation and positive for another, and that is the widest of several such stretches. But to count as hyperbolic it has to be larger in size than ε₂ in both, and no such range is 0.05 eV wide. Within that stretch it comes nearest at 2.32 eV, where ε is −9.7 + 11i across c and 5.0 + 11i along c.", "The remaining notes are on the crystal's structure and ground state.", "The crystal lies 6 meV per atom above another structure of this formula, one built by analogy with a form of SrPdGa₃, in space group Cmcm."]}, "run_times": {"this_property": ["r²SCAN single point with independent-particle optics (5 atoms, 576 k-points, 71 bands, k·p interpolation between the k-points): 56 s on 4 vCPUs (AMD EPYC)."]}}